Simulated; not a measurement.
{"title": "H₂O₂ breaking the Ge–Ge back bond of (*Ge)(*Si)(*SiH)GeH, on Si₀.₅Ge₀.₅(100)-(2×1), with one H on each dimer atom, at site 5", "sort": "cleavage of a back bond", "process": "chemical etching, by neutral molecules or atoms in a vacuum, with no ions, light or solvent", "equation": "(*Ge)(*Si)(*SiH)GeH + H₂O₂(g) → (*Si)(*SiH)GeH(OH) + *Ge(OH)", "notation": "A star marks an atom that is bound to the rest of the solid, a dot a dangling bond, and (g) one molecule or atom in the gas.", "surface": "Si₀.₅Ge₀.₅(100)-(2×1), with one H on each dimer atom.", "molecules": ["H₂O₂, hydrogen peroxide"], "series": [{"series": "A molecule breaks one of a surface atom's bonds (the proton's relay: none; the surface: Si₀.₅Ge₀.₅(100)-(2×1), with one H on each dimer atom; the site: 5; the bond: to *Ge (a back bond); the atom's end groups: H; the atom's bonds to the solid: 3)", "what_changes": "the etchant", "here": "H₂O₂"}, {"series": "A molecule breaks one of a surface atom's bonds (the etchant: H₂O₂; the proton's relay: none; the surface: Si₀.₅Ge₀.₅(100)-(2×1), with one H on each dimer atom; the site: 5; the atom's end groups: H; the atom's bonds to the solid: 3; the kind of bond: one to the solid)", "what_changes": "the bond", "here": "to *Ge (a back bond)"}, {"series": "A molecule breaks one of a surface atom's bonds (the etchant: H₂O₂; the proton's relay: none; the atom's end groups: H; the atom's bonds to the solid: 3; the kind of bond: one to the solid)", "what_changes": "the surface and its site, and where an atom has unlike bonds the one that breaks", "here": "Si₀.₅Ge₀.₅(100)-(2×1), with one H on each dimer atom; site 5; (*Ge)(*Si)(*SiH)GeH; bond to *Ge (a back bond)"}], "method": {"slab": "The slab was cut from the bulk crystal, with 7 atomic layers and an H-capped back. The lowest 2 layers and their H are held. For this record DFT relaxed all but the 32 held atoms of the slab's 80 (Ge₂₈Si₂₈H₂₄), in a periodic cell of 11.07 by 11.07 Å at 90° (1.22 nm²) that is 25 Å high. The cell's sides and the held atoms' places were set beforehand, with our DFT code, another plane-wave PAW code.", "dft": "Plane-wave PAW DFT in VASP 6.6.1, with a cutoff of 500 eV, a 2×2 mesh of k-points shifted from Γ by 0.5 and 0.5 of a step, Gaussian smearing of 0.01 eV and a dipole correction. Each gas is one molecule in a box, at the same cutoff. The PAW datasets are VASP's Ge_GW, Ge_d, H_GW, O_GW_new and Si, whose projectors are applied in real space on slabs. Of an element's two, the one with the d shell as valence is for its atoms in the bonds that the search named, those that leave, those bound to N, O or F before the step, and a gas's. Structures were converged on r²SCAN+rVV10's own forces, to 0.03 eV/Å unless a doubt says otherwise, by our optimiser, in which a learned potential only chooses the next point. Each energy is then a single point from a fresh start, with its total moment held at a whole number. Where a closed shell on a slab had orbitals that polarise easily, or a narrow gap, a start with opposed moments was tried too, and a triplet if that won, if the gap was narrow or, in r²SCAN+rVV10, if one atom had filled and empty levels close together. A molecule with a small gap was tried at other total moments. Other methods began from r²SCAN+rVV10's moments, and on a slab kept an open shell's total. The lowest state is given, and that search can miss a lower one. The values in HSE06-D3(BJ), rev-vdW-DF2 and RPBE are such single points on r²SCAN+rVV10's structures, and not those methods' own minima or saddles. RPBE has no dispersion term, so can put a state that dispersion binds, as it does a large adsorbed molecule, far too high. Short launches in RPBE start each run, seed its spins, and print the charges of r²SCAN+rVV10's orbitals, which they then hold still. Their energies and forces, of which VASP can warn, aren't used. HSE06's exact exchange is on VASP's coarser grid (PRECFOCK = Fast), which by an estimate puts about 1% of such cases off by 0.02 to 0.05 eV, or over 10% of a small value.", "search": "Paths were searched with the potential PET-MAD (PET-MAD-S 1.6, learned from r²SCAN without spin), with D3(BJ) added. From 1 choice of reacting atoms it relaxed 112 poses with the bonds half made, tried to climb from 16 of them to saddles, and drove the bonds from 26 other starts, and found 1 path. One of the lowest paths was then tried in DFT. A path, or another reaction altogether, may exist. Beside those counts, a second search from 40 new starts, with another learned potential, offered DFT no further path. Paths that begin after some other reaction were refused. That was so for 4 of the first search's tries, so another reaction may come first. Products with no other broken bond were also sought from every side of the bond. A further try sought open lines along which to lead the etchant to the bond, but none looked promising in PET-MAD, so DFT followed none.", "zero_point_terms": "They are harmonic, from the vibrations of 14 atoms at and around the reacting bonds, with all the others held. DFT's are from central differences of 0.03 Å, which soften the turning of an X–H, so that a free H₂'s or HF's reads up to about 200i cm⁻¹. "}, "known_errors": ["Where 17 saddles from the same search were set against experiments, mostly for small molecules on silicon and metals, r²SCAN+rVV10's energy from the gas was off by 0.38 eV on average (70% of their mean size), and too low in 16. Against seven measured activation energies of eliminations from silanes, halodisilanes and germanes in the gas, r²SCAN+rVV10 with zero-point terms was off by 0.18 eV on average (8%), and missed our mark on the changes between like reactions (0.28 eV off, or about 100% of their mean size). On those molecules ωB97M-V (7%) and CCSD(T) (5%) met our marks. The highest step of one atom's removal didn't predict the measured activation energies of eight whole etches of Si and SiO₂, and missed our mark. Three of those, all by halogens or their atoms, had a stage for which no path to a stable product was found, and the other five were off by 0.8 eV on average (about 80%). These checks, and any counts of repeated searches, are from calculations in our DFT code, another code. The quickest 26 of 28 steps that were searched afresh in both codes had the same sort of outcome, though in one a search found only a part of the path. Their r²SCAN+rVV10 barriers and other energies differed by a mean 0.018 eV (under 2%), and by at most 0.05 eV but for two reaction energies (0.13 and 0.28 eV), whose searches probably found different products. The other 2 weren't compared.", "In a random 44 steps with a whole barrier, a harder search from another seed moved that by a mean 0.04 eV (3%), and lowered no highest saddle by over 0.05 eV, but in two it found only a barrier 0.3 or 0.5 eV (5 or 48%) higher. Of eight with a partial or stray path, it lowered one by 1.05 eV (75% of those barriers' mean). Of 11 with no barrier, it gave a saddle in one. ", "Energies are electronic ones, extrapolated to no smearing, with no zero-point, thermal or entropy terms and no spin–orbit coupling. They hold for this slab and coverage, and the slab's size wasn't varied for this case."], "doubts": ["In this step both of the molecule's halves form new bonds. A step in which one atom is taken and the rest escapes as a radical wasn't searched, and may be easier.", "The alloy is one random arrangement, with each layer half Ge and every dimer Si–Ge, whereas Ge gathers at a real face."], "reacting_bonds": {"mechanism_searched": "The reacting Ge atom gains OH, and the Ge atom from which it parts gains OH.", "where_the_product's_search_began": "directly", "bonds_to_form": ["Ge54–O81", "Ge46–O82"], "bonds_to_break": ["O81–O82", "Ge54–Ge46"]}, "outcome": "No path for this step was found, so the barrier is unknown. The search ended thus: “It reacted in another way first.” The product is the lowest that a separate search with the potential found, relaxed by DFT.", "values": [{"quantity": "barrier", "definition": "No path was found.", "eV": null}, {"quantity": "adsorption energy", "definition": "The energy of the adsorbed complex less that of the reactants apart. It's negative where the gas binds, before it reacts. Only places near the reacting sites were searched.", "eV": {"r²SCAN+rVV10": -0.33, "HSE06-D3(BJ)": -0.28, "rev-vdW-DF2": -0.3, "RPBE": 0.11}, "agreement": "The slab's 3 methods with dispersion agree on the sign, and span 0.05 eV, or 15% of r²SCAN+rVV10's value. RPBE, without dispersion, has the opposite sign to r²SCAN+rVV10.", "zero_point_term_to_add_eV": {"r²SCAN+rVV10": 0.03}}, {"quantity": "reaction energy", "definition": "The energy of the surface after the step less that of the reactants apart. It's negative where the step releases energy.", "eV": {"r²SCAN+rVV10": -2.82, "HSE06-D3(BJ)": -2.6, "rev-vdW-DF2": -2.68, "RPBE": -2.03}, "agreement": "The slab's 3 methods with dispersion agree on the sign, and span 0.22 eV, or 8% of r²SCAN+rVV10's value. RPBE, without dispersion, has the same sign as r²SCAN+rVV10.", "zero_point_term_to_add_eV": {"r²SCAN+rVV10": 0.04}}], "states": {"about": "All of these are r²SCAN+rVV10's, unless a key names another method. An atom's number is its place in the cell, and a bonded neighbour is any atom within about 1.3 times the sum of the covalent radii, which at a saddle can be a mere contact. Energies count from the surface before the step, with any arriving gas far away. Stiff vibrations are the harmonic ones above 1300 cm⁻¹, of the atoms around the reacting bonds alone. A slab's gap and edges are those of the whole thin slab at its k-points, surface states and underside included, so they aren't the material's own. Those points omit Γ, so they can overstate even the slab's gap, and serve only to compare states. Where a molecule has no bound empty level, its LUMO is a state of its box. The dipole is the whole cell's, and is positive where its positive end is on top. Bader's charges are left out where their basins were doubtful, and on a slab with covalent bonds between like atoms, where their signs can mislead. Hirshfeld's are on another scale, and are usually several times smaller. ", "in_order": [{"state": "the surface before the step", "is": "a minimum", "lengths_Å": {"Ge54–Ge46": 2.44}, "stiff_vibrations_per_cm": [2058, 2155, 2160], "bonded_neighbours_Å": {"Ge46": "Si53 2.38, Ge38 2.44, Ge54 2.44, Ge33 2.46", "Ge54": "H78 1.54, Si43 2.40, Si55 2.46, Ge46 2.44"}, "hirshfeld_charges_e": {"Ge46": -0.01, "Ge54": 0.06}, "gap_eV": {"r²SCAN+rVV10": 1.68, "HSE06-D3(BJ)": 2.07}, "band_edges_from_the_vacuum_eV": {"r²SCAN+rVV10": {"highest_filled": -5.06, "lowest_empty": -3.38}, "HSE06-D3(BJ)": {"highest_filled": -5.26, "lowest_empty": -3.19}}, "dipole_e_Å": 0.01}, {"state": "the arriving gas", "is": "a molecule of H₂O₂", "lengths_Å": {"O81–O82": 1.45}, "stiff_vibrations_per_cm": [1326, 1430, 3721, 3733], "bonded_neighbours_Å": {"O81": "H83 0.97, O82 1.45", "O82": "H84 0.97, O81 1.45"}, "hirshfeld_charges_e": {"O81": -0.16, "O82": -0.16}, "homo_lumo_gap_eV": {"r²SCAN+rVV10": 5.91, "HSE06-D3(BJ)": 7.35}}, {"state": "the adsorbed complex", "is": "a minimum off the path, the lowest that was found with the gas whole, which may lie at another site", "energy_eV": -0.33, "lengths_Å": {"O81–O82": 1.45, "H83–H80": 1.82, "H84–Si53": 2.88}, "stiff_vibrations_per_cm": [1345, 1415, 2071, 2110, 2154, 3592, 3648], "bonded_neighbours_Å": {"Si53": "H77 1.50, Ge46 2.38, Ge45 2.40, Ge50 2.44", "H80": "Ge56 1.56", "O81": "H83 0.97, O82 1.45", "O82": "H84 0.97, O81 1.45", "H83": "O81 0.97", "H84": "O82 0.97"}, "hirshfeld_charges_e": {"Si53": 0.08, "H80": -0.06, "O81": -0.15, "O82": -0.13, "H83": 0.12, "H84": 0.13}, "gap_eV": {"r²SCAN+rVV10": 1.68, "HSE06-D3(BJ)": 2.07}, "dipole_e_Å": -0.07}, {"state": "the surface after the step", "is": "a minimum", "energy_eV": -2.82, "lengths_Å": {"Ge54–O81": 1.84, "Ge46–O82": 1.81, "O81–O82": 2.58, "Ge54–Ge46": 3.84}, "stiff_vibrations_per_cm": [2014, 2146, 2169, 3359, 3810], "bonded_neighbours_Å": {"Ge46": "O82 1.81, Si53 2.39, Ge33 2.40, Ge38 2.49", "Ge54": "H78 1.55, O81 1.84, Si55 2.41, Si43 2.49", "O81": "H83 0.96, Ge54 1.84", "O82": "H84 0.98, Ge46 1.81"}, "hirshfeld_charges_e": {"Ge46": 0.15, "Ge54": 0.22, "O81": -0.28, "O82": -0.3}, "gap_eV": {"r²SCAN+rVV10": 1.79, "HSE06-D3(BJ)": 2.17}, "band_edges_from_the_vacuum_eV": {"r²SCAN+rVV10": {"highest_filled": -4.85, "lowest_empty": -3.06}, "HSE06-D3(BJ)": {"highest_filled": -5.04, "lowest_empty": -2.87}}, "dipole_e_Å": 0.18}]}, "structures": {"about": "Positions in Å of the reacting groups and the atoms that hold them, with the vacuum along +z. The minima and saddles are r²SCAN+rVV10's. The slab is periodic in its plane, so two bonded atoms may be printed a cell apart.", "the surface before the step": "Ge33 2.73 5.49 12.62; Ge38 -0.01 8.32 12.37; Si43 4.08 9.78 13.85; Ge46 1.29 6.98 13.94; Si53 -0.54 6.05 15.15; Ge54 2.27 8.88 15.13; Si55 0.51 10.59 15.08; H78 2.67 8.54 16.58", "the surface after the step": "Ge33 2.72 5.34 12.44; Ge38 0.12 8.35 12.48; Si43 3.98 9.83 14.02; Ge46 1.34 6.69 13.88; Si53 -0.54 6.01 15.17; Ge54 2.30 9.85 15.86; Si55 0.27 10.94 15.14; H78 2.90 10.76 16.95; O81 1.90 8.36 16.87; O82 2.83 7.09 14.84; H83 2.26 8.47 17.76; H84 2.58 7.33 15.76"}, "run_times": ["search for the step's paths with the learned potential PET-MAD and D3(BJ), 2 runs (84 atoms): 1,605 to 5,876 s each on 16 vCPUs (AMD EPYC, Intel Xeon).", "starts for a second search with the learned potential PET-MAD and D3(BJ), 2 runs (84 atoms): 112 to 269 s each on 8 vCPUs (AMD EPYC, Intel Xeon).", "searches for saddles and their ends with a learned potential, and not DFT, 2 runs (84 atoms): 51 to 213 s each on one shared H100.", "r²SCAN+rVV10 relaxation in VASP, with the learned potential PET-MAD choosing the steps, 10 runs (80 to 84 atoms): 299 to 912 s each on 32 vCPUs (AMD EPYC, Intel Xeon).", "r²SCAN+rVV10 single point in VASP, after a rough start in RPBE, 16 runs (80 to 84 atoms): 248 to 2,156 s each on 32 vCPUs (AMD EPYC, Intel Xeon).", "r²SCAN+rVV10 relaxation of a molecule in VASP, with the learned potential PET-MAD choosing the steps (4 atoms): 272 s on 8 vCPUs (AMD EPYC).", "r²SCAN+rVV10 single point of a molecule in VASP, after a rough start in RPBE (4 atoms): 99 s on 8 vCPUs (AMD EPYC).", "r²SCAN+rVV10 search for saddles and their ends in VASP, with the learned potential PET-MAD choosing the steps, 3 runs (84 atoms): 10,800 to 25,234 s each on 32 vCPUs (AMD EPYC, Intel Xeon).", "search for the lowest product with the learned potential PET-MAD and D3(BJ) (84 atoms): 326 s on 16 vCPUs (Intel Xeon).", "rev-vdW-DF2 single point of a molecule in VASP, after a rough start in RPBE (4 atoms): 37 s on 8 vCPUs (AMD EPYC).", "RPBE single point of a molecule in VASP, after a rough start in RPBE (4 atoms): 22 s on 8 vCPUs (AMD EPYC).", "HSE06-D3(BJ) single point of a molecule in VASP, after a rough start in RPBE (4 atoms): 30 s on 8 vCPUs (AMD EPYC).", "rev-vdW-DF2 single point in VASP, after a rough start in RPBE, 4 runs (80 to 84 atoms): 258 to 396 s each on 16 vCPUs (AMD EPYC, Intel Xeon).", "RPBE single point in VASP, after a rough start in RPBE, 4 runs (80 to 84 atoms): 121 to 237 s each on 16 vCPUs (AMD EPYC, Intel Xeon).", "HSE06-D3(BJ) single point in VASP, after a rough start in RPBE, 6 runs (80 to 84 atoms): 653 to 2,971 s each on 32 vCPUs (AMD EPYC, Intel Xeon).", "r²SCAN+rVV10 force constants by finite differences in VASP, 7 runs (80 to 84 atoms): 3,370 to 11,999 s each on 32 vCPUs (AMD EPYC, Intel Xeon).", "r²SCAN+rVV10 force constants by finite differences in VASP (4 atoms): 442 s on 8 vCPUs (AMD EPYC).", "rev-vdW-DF2 single point in VASP, after a rough start in RPBE, 2 runs (84 atoms): 383 to 1,183 s each on 32 vCPUs (AMD EPYC).", "RPBE single point in VASP, after a rough start in RPBE, 2 runs (84 atoms): 220 to 689 s each on 32 vCPUs (AMD EPYC, Intel Xeon).", "search for open lines to the bond with the learned potential PET-MAD and D3(BJ) (84 atoms): 487 s on 16 vCPUs (AMD EPYC).", "search for an intact product with the learned potential PET-MAD and D3(BJ) (84 atoms): 404 s on 16 vCPUs (AMD EPYC)."]}